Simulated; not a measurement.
{"formula": "C16H20Mo6N6O22Zn", "space_group": "P-1", "property": "Bader charges", "method": {"name": "r²SCAN+rVV10, with Bader's analysis of the density", "program": "our DFT code", "known_error": "In our tests on over 100 crystals, our DFT code's and VASP's mean charges of an element differed by 0.01 e in the median, and by about 0.3 e at most, in perchlorates, where our DFT code's match a calculation with all the electrons."}, "notes": ["Sites are numbered by element in the order of the structure's list, and are given only where an element's atoms differ by 0.05 e or more.", "A Bader charge is not an oxidation state: in a salt it's usually smaller, and in an alloy it also counts how the atoms share the space.", "Our own script averages the atoms' charges, and gives any maximum of the density on a bond between two like atoms of a non-metal or metalloid to those atoms.", "The remaining notes are on the crystal's structure and ground state.", "The gap in r²SCAN+rVV10 is typically 20 to 30% too narrow, by our tests."], "structure": {"cell": {"a": 7.606, "b": 9.981, "c": 10.202, "alpha": 106.76, "beta": 92.32, "gamma": 99.19}, "sites": [["Zn", "1a", 0, 0, 0], ["Mo", "2i", 0.0065, 0.9044, 0.6189], ["Mo", "2i", 0.3044, 0.1958, 0.6414], ["Mo", "2i", 0.4913, 0.0727, 0.3574], ["C", "2i", 0.1618, 0.7152, 0.8838], ["C", "2i", 0.1693, 0.6079, 0.3], ["C", "2i", 0.1862, 0.6398, 0.0665], ["C", "2i", 0.2155, 0.5393, 0.3918], ["C", "2i", 0.2212, 0.6096, 0.929], ["C", "2i", 0.2253, 0.5693, 0.1672], ["C", "2i", 0.3248, 0.4596, 0.1319], ["C", "2i", 0.3704, 0.3968, 0.2286], ["O", "2i", -0.0015, 0.7278, 0.5933], ["O", "2i", 0.0133, 0.0267, 0.2057], ["O", "2i", 0.0475, 0.1272, 0.5944], ["O", "2i", 0.2535, 0.96, 0.6197], ["O", "2i", 0.2586, 0.088, 0.4102], ["O", "2i", 0.2648, 0.1055, 0.0171], ["O", "2i", 0.3153, 0.2382, 0.8181], ["O", "2i", 0.3346, 0.3556, 0.6055], ["O", "2i", 0.4253, 0.7531, 0.6263], ["O", "2i", 0.4498, 0.993, 0.1836], ["O", "2i", 0.4814, 0.8736, 0.4046], ["N", "2i", 0.094, 0.8043, 0.9853], ["N", "2i", 0.1082, 0.7565, 0.0943], ["N", "2i", 0.316, 0.4381, 0.355], ["H", "2i", 0.0713, 0.8143, 0.185], ["H", "2i", 0.091, 0.691, 0.3338], ["H", "2i", 0.1637, 0.7301, 0.7833], ["H", "2i", 0.1761, 0.5636, 0.4952], ["H", "2i", 0.2779, 0.5215, 0.8692], ["H", "2i", 0.3048, 0.1364, 0.9389], ["H", "2i", 0.3489, 0.3906, 0.4273], ["H", "2i", 0.3519, 0.0561, 0.0466], ["H", "2i", 0.3663, 0.4218, 0.0295], ["H", "2i", 0.4501, 0.3143, 0.2097]], "relaxed_in": "r²SCAN+rVV10", "starting_structure": "a measured one from the Crystallography Open Database"}, "values": {"mean_charges_e": {"Zn": 1.44, "Mo": 2.78, "C": 0.25, "O": -1.03, "N": -0.97, "H": 0.31}, "charges_of_unlike_sites_e": {"Mo1": 2.81, "Mo2": 2.75, "Mo3": 2.79, "C1": 0.48, "C2": 0.03, "C3": 0.45, "C4": 0.52, "C5": -0.02, "C6": 0.02, "C7": 0.03, "C8": 0.51, "O1": -0.84, "O2": -0.98, "O3": -1.19, "O4": -1.14, "O5": -1.16, "O6": -1.24, "O7": -0.94, "O8": -0.92, "O9": -0.88, "O10": -0.89, "O11": -1.14, "N1": -0.75, "N2": -0.83, "N3": -1.35, "H1": 0.51, "H2": 0.13, "H3": 0.14, "H4": 0.17, "H5": 0.11, "H6": 0.64, "H7": 0.52, "H8": 0.63, "H9": 0.12, "H10": 0.16}, "mean_basin_volumes_Å3": {"Zn": 8.8, "Mo": 9.2, "C": 10.4, "O": 15.4, "N": 12.4, "H": 4.1}}, "ground_state": {"method": "r²SCAN+rVV10", "program": "our DFT code", "energy_above_hull_meV_per_atom": 155, "magnetic_order": "none"}, "run_times": {"this_property": ["Our DFT code, r²SCAN+rVV10 single point with Bader charges (71 atoms, 60 k-points): 82 s on 16 vCPUs (AMD EPYC)."]}}